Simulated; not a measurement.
{"material": "amorphous As₁₂S₄₈Se₄₀", "family": "infrared chalcogenide glasses", "design": {"base": "S", "second": "As", "second_percent": 12, "third": "Se", "third_percent": 40, "fourth": null, "fourth_percent": 0}, "nominal_atomic_percent": {"As": 12.0, "S": 48.0, "Se": 40.0}, "method": "One cell of this glass, which learned potentials quenched from the melt and DFT then relaxed. One cell's values scatter about the glass's. The melts were cooled under a load, which was chosen to bring six trial glasses near their measured densities. So fast a quench leaves more disorder than a real glass has, and the composition may really crystallise or unmix. VASP then calculated the cells in r²SCAN+rVV10 at one k-point, without spin. A cell counts as relaxed if no force is over 0.15 eV/Å. A learned potential proposes how the ions follow a strain or a field, and directions in which it slides are pinned. That can leave one cell's modulus a fifth too high. The moduli are Voigt's averages, an upper bound. Neighbours are counted within 0.4 Å of the sum of their covalent radii but not across four-membered rings, and their means are over the atoms. The mean bond length averages each kind of bond's median. The formation energy is from the elements' crystals and molecules, whose runs had their own cutoff and k-meshes, with no correction. The electrons' responses are plain r²SCAN's. The spectrum is of independent electrons on a finer mesh, with the empty bands raised by HSE06's shift. Tauc's line is fitted where α is 100,000 to 400,000 per cm. The index is at 1550 nm, from that spectrum alone. The index leaves out the defects' absorption, below the Tauc gap or under 0.25 eV in r²SCAN. A nearly gapless cell's index can be a fifth from the others'.", "check_against_measurements": {"summary": "Against measurements on chalcogenide films and glasses, this method's mean error, and its root-mean-square error in a change, were: density 3% low and 4% (32 cases, and 1 with no value); Young's modulus 14% low and 20% (32 cases); index 7% high and 11% (18 cases); dielectric constant κ 4% high and 24% (8 cases, and 2 with no value); Tauc gap 22% low and 29% (27 cases). Over amorphous materials of all sorts, they were 1% high and 2% for 50 bond lengths, and 1% high and 13% for 53 coordination numbers. Between like materials the Tauc gap did no better than predicting no change. There were too few cases to judge dielectric constant κ. No formation energy or thermal conductivity was compared.", "properties": {"density": {"bar": "met", "least_change_taken_as_resolved": "10%"}, "Young's modulus": {"bar": "missed, with an error in a change of 20%, against a bar of 13% and 44% for predicting no change", "least_change_taken_as_resolved": "22%"}, "refractive index": {"bar": "missed, with an error in a change of 11%, against a bar of 3.5% and 22% for predicting no change", "least_change_taken_as_resolved": "13%"}, "mean bond length": {"bar": "missed, with an error in a change of 2.7% among films, against a bar of 2% and 22% for predicting no change", "least_change_taken_as_resolved": "4%"}, "mean coordination number": {"bar": "missed, with an error in a change of 13% (15% among films), against a bar of 10% and 69% for predicting no change", "least_change_taken_as_resolved": "17%"}}, "failed": {"Tauc gap, between like materials": "an error in a change of 29%, against a bar of 9% and 24% for predicting no change"}}, "atoms_in_the_cell": {"As": 12, "S": 48, "Se": 40}, "density_g_per_cm3": 3.247, "youngs_modulus_gpa": 10.626, "mean_coordination": 2.12, "mean_bond_length_angstrom": 2.248, "formation_energy_ev_per_atom": 0.058, "bulk_modulus_gpa": 10.707, "shear_modulus_gpa": 3.981, "failures": [], "structure_from_the_learned_potential": {"cubic_cell_side_angstrom": 14.255, "positions_angstrom": {"As": [[11.281, 14.195, 0.474], [7.165, 6.51, 11.612], [11.19, 7.919, 7.615], [7.185, 10.156, 2.639], [10.995, 4.012, 5.126], [6.34, 0.576, 8.438], [5.813, 9.255, 5.234], [10.046, 11.919, 3.071], [13.767, 13.253, 2.875], [9.264, 10.532, 11.76], [7.211, 6.259, 8.415], [12.622, 2.196, 2.588]], "S": [[13.333, 4.056, 8.029], [13.255, 4.015, 1.25], [5.726, 0.994, 1.526], [6.75, 3.683, 6.397], [2.613, 0.58, 9.603], [7.989, 13.441, 9.212], [4.198, 5.353, 1.868], [3.496, 2.122, 8.612], [11.767, 9.978, 13.991], [8.244, 11.891, 7.909], [5.987, 3.841, 13.502], [10.272, 9.491, 6.327], [0.375, 1.042, 2.513], [6.081, 6.065, 1.918], [12.286, 5.089, 12.173], [13.663, 0.737, 8.176], [3.183, 7.59, 7.392], [3.464, 13.987, 4.694], [2.086, 12.612, 12.29], [5.129, 9.25, 3.085], [2.134, 9.744, 10.546], [9.525, 1.389, 0.049], [10.181, 3.915, 3.086], [8.934, 9.144, 10.001], [9.643, 12.762, 0.931], [7.242, 10.969, 4.738], [14.138, 2.547, 9.106], [8.379, 9.59, 13.734], [4.12, 3.749, 3.179], [1.595, 7.671, 4.756], [1.066, 10.986, 4.419], [11.869, 8.123, 0.563], [6.344, 1.626, 10.488], [4.195, 1.466, 5.484], [12.82, 9.168, 8.686], [5.312, 5.473, 12.514], [11.848, 10.758, 3.014], [2.766, 2.327, 6.695], [11.347, 9.662, 11.982], [11.836, 6.049, 10.441], [6.612, 0.368, 3.207], [6.5, 8.899, 13.471], [6.889, 13.541, 12.986], [11.623, 0.822, 7.996], [5.587, 4.886, 7.568], [2.386, 5.3, 9.898], [12.299, 11.089, 8.221], [12.755, 7.074, 6.219]], "Se": [[8.294, 2.08, 3.376], [1.212, 8.183, 1.29], [1.443, 3.095, 13.002], [10.333, 13.539, 11.094], [8.056, 4.803, 10.132], [1.559, 6.221, 8.089], [9.676, 2.797, 12.656], [10.417, 4.942, 13.361], [1.613, 11.984, 2.496], [1.423, 6.374, 11.57], [12.071, 13.243, 12.614], [7.47, 7.483, 5.053], [7.913, 2.324, 7.705], [11.518, 6.311, 4.567], [0.754, 6.645, 3.095], [13.146, 2.898, 4.799], [10.892, 1.321, 10.016], [3.748, 12.91, 9.375], [8.524, 8.179, 3.075], [5.122, 10.547, 12.786], [13.839, 7.306, 14.169], [7.282, 10.141, 8.905], [5.224, 0.362, 11.861], [9.358, 0.934, 5.074], [11.998, 10.895, 5.991], [14.248, 1.325, 12.875], [1.111, 13.681, 13.892], [11.317, 4.519, 8.915], [2.775, 8.238, 12.043], [5.708, 7.412, 9.909], [0.049, 12.771, 5.261], [5.543, 12.357, 14.217], [0.64, 11.105, 11.337], [3.623, 6.808, 5.389], [4.358, 12.325, 5.834], [3.731, 1.95, 1.96], [1.148, 3.939, 0.969], [2.818, 11.805, 7.53], [7.353, 4.541, 0.846], [11.081, 13.874, 4.147]]}}, "structure_relaxed_by_dft": {"cubic_cell_side_angstrom": 14.198, "positions_angstrom": {"As": [[11.169, 14.066, 0.39], [6.781, 6.191, 11.755], [11.069, 7.869, 7.536], [7.245, 10.054, 2.352], [11.084, 4.088, 5.205], [6.62, 0.805, 8.297], [6.125, 9.32, 5.149], [10.507, 11.845, 2.978], [14.143, 12.873, 3.322], [8.935, 10.283, 12.039], [6.985, 6.606, 8.406], [11.95, 2.593, 2.41]], "S": [[13.378, 3.998, 7.907], [12.909, 4.407, 1.365], [5.436, 1.001, 1.384], [6.754, 3.898, 6.407], [2.858, 0.614, 9.657], [8.368, 13.503, 8.36], [3.959, 5.254, 1.775], [3.689, 2.247, 8.761], [11.951, 10.045, 13.66], [7.653, 11.751, 7.608], [5.748, 3.56, 13.635], [9.966, 9.433, 6.387], [0.203, 0.54, 2.45], [5.768, 6.051, 1.917], [12.201, 4.866, 12.179], [13.61, 0.705, 8.312], [3.268, 7.763, 7.348], [3.426, 14.024, 4.9], [2.13, 12.636, 12.138], [5.215, 9.307, 3.067], [2.479, 9.755, 10.444], [9.431, 1.38, 0.13], [10.161, 3.856, 3.143], [8.569, 9.352, 9.989], [9.617, 12.525, 1.01], [7.567, 10.936, 4.416], [14.175, 2.569, 9.095], [8.478, 8.532, 13.433], [3.875, 3.72, 3.204], [1.779, 7.953, 4.615], [0.893, 10.772, 5.313], [12.038, 8.324, 0.558], [6.771, 1.665, 10.435], [4.332, 1.538, 5.571], [12.631, 9.207, 8.653], [5.062, 4.749, 12.053], [12.682, 11.358, 2.46], [3.003, 2.466, 6.831], [11.105, 9.577, 11.851], [11.991, 5.912, 10.447], [6.362, 14.154, 2.832], [6.425, 8.665, 13.891], [6.998, 13.42, 13.008], [11.615, 0.855, 7.947], [5.563, 4.956, 7.671], [2.223, 5.412, 9.78], [11.786, 11.056, 8.504], [12.765, 7.272, 6.132]], "Se": [[7.821, 1.583, 3.523], [1.487, 8.072, 1.006], [1.204, 3.084, 13.139], [10.033, 13.479, 10.91], [8.313, 5.421, 10.008], [1.576, 6.382, 7.929], [9.378, 2.665, 12.559], [10.181, 4.805, 13.126], [1.886, 11.389, 3.424], [1.197, 6.547, 11.378], [11.78, 13.169, 12.414], [7.591, 7.398, 4.831], [8.104, 2.624, 7.642], [11.644, 6.332, 4.495], [0.862, 6.89, 3.035], [12.983, 2.7, 4.603], [10.641, 1.329, 9.883], [4.208, 13.023, 9.472], [8.516, 7.989, 2.742], [5.439, 10.156, 12.635], [13.848, 7.212, 14.079], [6.83, 10.457, 9.185], [5.536, 0.506, 11.8], [9.099, 0.435, 5.049], [11.425, 11.117, 6.336], [14.057, 1.224, 12.797], [0.938, 13.475, 13.74], [11.402, 4.51, 8.832], [2.692, 8.233, 12.053], [5.404, 7.312, 10.1], [0.064, 12.795, 5.756], [5.52, 12.161, 13.947], [0.9, 11.187, 10.887], [3.79, 7.029, 5.363], [4.511, 12.364, 5.842], [3.484, 1.864, 2.109], [0.799, 3.744, 1.182], [3.272, 11.738, 7.733], [7.149, 4.653, 0.645], [11.076, 13.99, 3.929]]}}, "run_times": ["melt and quench on a learned NEP in LAMMPS, and an anneal on PET-MAD-S 1.6, 6 runs (100 atoms): 1,093 to 1,152 s each on 4 vCPUs (AMD EPYC).", "r²SCAN+rVV10 relaxation in VASP, 6 runs (100 atoms): 1,125 to 2,802 s each on 16 vCPUs (AMD EPYC).", "r²SCAN response to a field in VASP, 3 runs (100 atoms): 1,709 to 2,808 s each on 16 vCPUs (AMD EPYC, Intel Xeon).", "r²SCAN+rVV10 force constants in VASP, 3 runs (100 atoms): 489 to 951 s each on 16 vCPUs (AMD EPYC).", "r²SCAN+rVV10 elastic constants in VASP, 5 runs (100 atoms): 700 to 2,187 s each on 16 vCPUs (AMD EPYC).", "HSE06 levels in VASP, 4 runs (100 atoms): 150 to 270 s each on 16 vCPUs (AMD EPYC).", "r²SCAN optical spectrum in VASP, 4 runs (100 atoms): 435 to 982 s each on 16 vCPUs (AMD EPYC).", "r²SCAN response to a field in VASP, with no result: 154 s on 16 vCPUs (AMD EPYC).", "r²SCAN+rVV10 elastic constants in VASP, with no result: 442 s on 16 vCPUs (AMD EPYC)."]}